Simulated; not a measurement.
{"formula": "Sm3Ga2", "space_group": "I4/mcm", "property": "relaxed structure and formation energy", "method": {"name": "r²SCAN", "program": "our DFT code", "known_error": "On compounds of trivalent lanthanides with 4f in the core in our tests, it missed measured volumes by 1.5% and five formation enthalpies by 0.1 eV per atom on average. Its competing phases and elements may have used any of our builds. Put on one zero, their energies agreed within 0.13 meV per atom in nine of ten, but about one magnetic run in fifty ended in another state."}, "notes": ["A learned potential took the relaxation's first steps, and DFT finished it. No distortion of lower symmetry was looked for, except any that an order of spins or orbitals brings, so the crystal may be unstable against one.", "The hull is built from a list of measured and predicted phases of these elements, in the same method. Most of those were relaxed by a learned potential and then loosely by DFT, which in a few left the potential's cell as it was.", "The states at the Fermi level are averaged over about 0.1 eV.", "A label such as Sm1 counts that element's sites, in the structure's order.", "Sm is calculated as trivalent, with its 4f electrons held in the core, so their moment and levels are left out. Its PAW file is pslibrary's, regenerated with an added f projector that was set by agreement with VASP."], "structure": {"cell": {"a": 11.847, "c": 15.172}, "sites": [["Sm", "8g", 0, 0.5, 0.1494], ["Sm", "8h", 0.1655, 0.6655, 0], ["Sm", "32m", 0.0685, 0.2002, 0.1347], ["Ga", "4a", 0, 0, 0.25], ["Ga", "4c", 0, 0, 0], ["Ga", "8h", 0.3844, 0.8844, 0], ["Ga", "16l", 0.1794, 0.6794, 0.2021]], "relaxed_in": "r²SCAN", "before_relaxation": {"source": "a calculated one from the Materials Project", "space_group": "I4/mcm", "cell": {"a": 11.853, "c": 15.199}, "sites": [["Sm", "8g", 0, 0.5, 0.1495], ["Sm", "8h", 0.1654, 0.6654, 0], ["Sm", "32m", 0.0685, 0.2001, 0.1346], ["Ga", "4a", 0, 0, 0.25], ["Ga", "4c", 0, 0, 0], ["Ga", "8h", 0.3848, 0.8848, 0], ["Ga", "16l", 0.1794, 0.6794, 0.2018]]}}, "values": {"formation_energy_eV_per_atom": -0.599, "energy_above_hull_meV_per_atom": 0, "band_gap_eV": 0.0, "states_at_fermi_level_per_eV_per_atom": 0.44, "unenhanced_sommerfeld_coefficient_mJ_per_K2_per_mol_of_atoms": 1.03, "density_g_per_cm3": 7.37, "volume_Å3_per_atom": 26.62, "magnetic_order_without_4f_moments": "none", "dimensions_of_bonding": 3, "is_polar": false, "nearest_neighbours_Å": {"Ga–Ga": 2.78, "Sm–Ga": 2.98}, "neighbours": {"Sm1": "6 Ga (2 at 2.98, 2 at 3.11 and 2 at 3.76 Å) and 7 Sm (1 at 3.05, 2 at 3.58 and 4 at 3.65 Å)", "Sm2": "5 Ga (2 at 3.07, 2 at 3.38 and 1 at 3.67 Å) and 10 Sm (2 at 3.58, 4 at 3.78 and 4 at 3.79 Å)", "Sm3": "6 Ga at 3.04 to 3.42 Å and 7 Sm at 3.55 to 3.87 Å", "Ga1": "8 Sm at 3.06 Å [square antiprism]", "Ga2": "8 Sm at 3.23 Å [cube]", "Ga3": "9 Sm at 2.98 to 3.67 Å", "Ga4": "1 Ga at 2.78 Å and 9 Sm at 3.07 to 3.76 Å"}, "lowest_mixture_of_other_formulas": [{"formula": "Sm5Ga3", "space_group": "P4/ncc", "share_of_atoms": 0.8, "formation_energy_eV_per_atom": -0.56, "structure_is_from": "the Materials Project"}, {"formula": "SmGa", "space_group": "Cmcm", "share_of_atoms": 0.2, "formation_energy_eV_per_atom": -0.719, "structure_is_from": "the Materials Project"}], "energy_above_that_mixture_meV_per_atom": -8}, "notes_on_the_results": {"notes": ["The formation energy is relative to rhombohedral Sm (with weak antiferromagnetic 5d moments in r²SCAN; another order or stacking of that metal may lie slightly lower) and α-Ga.", "Learned potentials relaxed some other structures of this formula and put them higher, and DFT didn't calculate them, so one may still be lower. The nearest are in space groups P4/mbm and P4_2/mnm, and are estimated to lie about 15 and 45 meV per atom higher.", "The relaxed crystal is itself among the listed phases, one from the Materials Project, and the Materials Project or the COD lists a sample in its space group.", "Formation energies here have false steps from one lanthanide to the next. The energy above the hull mostly cancels these steps. These calculations overstate the lanthanides' contraction.", "No lower state came from starting with parallel spins.", "In r²SCAN the crystal came out without moments, but a metal with much Sm can have a lower state with weak 5d moments, as the element has. Its formation energy, and any height above the hull, would then be slightly too high."]}, "run_times": {"relaxation_and_ground_state": ["The learned potential PET-OMat, first guess at the structure, which DFT may not use (40 atoms): 9 s on 4 vCPUs (AMD EPYC).", "Our DFT code, r²SCAN single point (40 atoms, 2×2×2 k-mesh, spin-polarised): 1.7 min on 4 vCPUs (AMD EPYC).", "Our DFT code, r²SCAN single point, 4 runs (40 atoms): from 12 s (75 k-points, light settings) to 51 s (75 k-points, spin-polarised, light settings) on 16 vCPUs, summing to 2.4 min.", "Our DFT code, r²SCAN relaxation (40 atoms, 75 k-points, 6 steps): 33 s on 16 vCPUs (AMD EPYC).", "Our DFT code, r²SCAN single point with band energies (40 atoms, 75 k-points, bands at 37 k-points): 35 s on 16 vCPUs (AMD EPYC).", "Together these used 63 vCPU-minutes."]}}